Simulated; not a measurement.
{"formula": "RbLuBeS3", "space_group": "Cmcm", "property": "spin–orbit splittings at the band edges", "method": {"name": "r²SCAN with spin–orbit coupling", "program": "dft", "known_error": "In our tests on 11 semiconductors with no atom heavier than tellurium, r²SCAN's split-off energies were typically 5% under the measured ones (in Carrier and Wei, arXiv:cond-mat/0403409), while its gaps are usually too narrow, and its spin splittings have had only one test against measurement (Sakano et al., arXiv:1205.3005)."}, "notes": ["The bands, and so the gap, were made self-consistent with spin–orbit coupling, with no atom moved.", "The crystal has an inversion, which with time reversal keeps every level twofold, so no band's spins are split.", "Coordinates of k are in the reciprocal axes of the conventional cell.", "The remaining notes are on the crystal's structure and ground state.", "The gap in r²SCAN is typically 20 to 30% too narrow, by our tests."], "structure": {"cell": {"a": 3.814, "b": 14.69, "c": 10.199}, "sites": [["Rb", "4c", 0, 0.2611, 0.25], ["Lu", "4a", 0, 0, 0], ["Be", "4c", 0, 0.5403, 0.25], ["S", "4c", 0, 0.9509, 0.25], ["S", "8f", 0, 0.3855, 0.5759]], "relaxed_in": "r²SCAN", "starting_structure": "a calculated one from the Open Quantum Materials Database"}, "values": {"r²SCAN_gap_without_the_coupling_eV": 3.02, "r²SCAN_gap_with_the_coupling_eV": 3.01, "valence_top_at": "Γ", "conduction_bottom_at": "zone-boundary point k = (0, 1, 0)", "valence_spin_splitting_meV": 0, "valence_spin_splitting_coefficient_α_eV_Å": 0, "conduction_spin_splitting_meV": 0, "conduction_spin_splitting_coefficient_α_eV_Å": 0}, "ground_state": {"method": "r²SCAN", "program": "dft", "energy_above_hull_meV_per_atom": 19, "magnetic_order": "none"}, "notes_on_the_results": {"notes": ["Without the coupling, neither edge is a threefold level that lies clear of the other bands, so no split-off energy is given."]}, "run_times": {"this_property": ["r²SCAN+SOC single point with band energies (12 atoms, 48 k-points, with a search for the band edges over many further k-points): 11 s on 16 vCPUs (Intel Xeon)."]}}